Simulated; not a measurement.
{"property": "adsorption energy beyond DFT", "adsorbate": "BCl3", "adsorbate_name": "boron trichloride", "adsorbate_formula": "BCl3", "surface": "bare TiN(100)", "series": ["Adsorption of chlorinating gases on bare TiN(100), changing the gas", "Adsorption of compounds of B on bare TiN(100), changing the ligands", "Adsorption of the compounds MCl3 on bare TiN(100), changing the central atom M", "Adsorption of BCl3 on the bare (100) faces of cubic nitrides and carbides, changing the compound", "Adsorption of BCl3 on the metals, nitrides and oxides that meet in selective deposition, changing the surface"], "definition": "The energy of the slab with one adsorbate, less those of the relaxed clean slab and the free adsorbate, so that a negative one means binding. It has no zero-point, thermal or spin–orbit term.", "slab": "The slab was cut from the bulk crystal, with 4 atomic layers. The lowest 2 are held at the bulk's places. Its cell has 52 Ti and 52 N, and one adsorbate on one side, which is 0.86 per nm².", "structures": "A value beyond DFT is from single points on r²SCAN+rVV10's lattice and structures, and not at its own minimum. The structure with the adsorbate is the lowest found in which it stays whole, from poses that learned potentials proposed. 3 of its Cl are each bonded to 1 Ti of the surface; its B is bonded to 1 N of the surface.", "methods": {"RPA": "Exact exchange and the RPA's correlation on PBEsol's orbitals, with PAW, cutoffs of 570 eV for the orbitals and 200 eV for the response, and the DFT code's own corrections for that cutoff and for the mesh. It takes the whole slab, without spin, in a cell 22 Å high, with a shifted 2×2 mesh, and the free adsorbate in a box. The slab has Fermi–Dirac smearing of 0.1 eV.", "the functionals": "Plane-wave PAW DFT, with a dipole correction and Gaussian smearing of 0.2 eV, extrapolated to none. r²SCAN+rVV10 relaxed the slabs at a cutoff of 570 eV with a shifted 2×2 mesh, and their energies are single points with a Γ-centred 3×3 mesh. rev-vdW-DF2 and vdW-DF2 each relaxed the lowest structure and its references again, with no search of its own (so a looser form may be lower in it) and with the slab scaled to its own lattice, at 510 eV (570 for vdW-DF2). The free adsorbate is in a box, at Γ with 0.01 eV of smearing. The DFT code's cutoffs are the middle of a smooth edge, and its single points have its search for lower electronic states. The slab's runs have no spin."}, "known_errors": {"beyond DFT": "This sort of face and adsorbate is unchecked against measurements. In tests of convergence alone, a finer mesh or a higher response cutoff moved the RPA by 0.01 eV (1%) on average.", "the functionals": "Against 5 measured energies of small molecules on RuO₂, IrO₂ and TiN, r²SCAN+rVV10 failed our check. It missed them by 0.47 eV on average (41% of their mean), mostly binding too strongly. The other methods' errors in the energies were 31% in rev-vdW-DF2, 17% in vdW-DF2 and 36% in RPBE. None of those adsorbates had B or Cl. Against the RPA on its own structures, on Cu, Ru, Mo and TiN, r²SCAN+rVV10 bound molecules more strongly by 0.42 eV on average (44%, in 38 cases), and atoms and radicals by 0.45 eV (12%, in 17). rev-vdW-DF2 did so by 21% and 13%. In 70 random cases, two searches that were at least as thorough as this one differed by over 0.05 eV in five (by up to 1.2 eV, or about 50%), and in a sixth only one of them found a minimum with the molecule whole. So a lower structure is missed in a few per cent or more. In 25 cases, 1.3 to 2 times the area moved the energy by 0.02 eV on average (1%), and 0.19 at most. On ten metallic faces two more held layers moved CO's and O's energies by 0.06 eV on average (2%), and by 0.13 at most. "}, "adsorption_energy_eV": {"RPA": -2.12, "r²SCAN+rVV10": -2.43, "rev-vdW-DF2": -2.14, "vdW-DF2": -1.74}, "agreement": "All the methods agree on the sign.", "structure": {"about": "In Å, from the slab's nearest atom, with z along the outward normal.", "cell_ang": [[10.77, 0.0, 0.0], [0.0, 10.77, 0.0], [0.0, 0.0, 27.0]], "adsorbate": ["B 0.17 0.04 1.46", "Cl -0.20 -1.65 2.28", "Cl -0.81 1.45 2.27", "Cl 2.00 0.40 2.14"], "nearest_atoms_of_the_slab": ["N 0.00 0.00 0.00", "Ti 2.17 0.42 -0.35", "Ti -0.47 2.17 -0.34", "Ti 0.38 -2.18 -0.34", "Ti -2.19 -0.43 -0.39", "N -2.53 1.65 -0.31", "N -1.71 -2.50 -0.31", "N 2.47 -1.68 -0.29", "N 1.64 2.50 -0.29", "N 4.14 0.83 -0.28", "N -0.87 4.15 -0.24", "N 0.80 -4.16 -0.24", "Ti -0.01 0.00 -2.39"]}, "run_times": ["the RPA on PBEsol's orbitals, in the DFT code (108 atoms): 211 s on one H200.", "the RPA on PBEsol's orbitals, in the DFT code, 2 runs (4 to 104 atoms): 23 to 227 s each on one H100."]}